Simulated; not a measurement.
{"formula": "Sb2Se3", "space_group": "Pnma", "property": "point defect", "of": {"defect": "O on Se's site", "site": ["Se", "4c", 0.2403, 0.25, 0.2336]}, "method": {"name": "HSE06 supercell at one k-point, with the atoms held where r²SCAN+rVV10 left them after a search in PBEsol, and corrected for its size", "program": "VASP 6.6.1, with our DFT code for the band gap and the permittivities, and pydefect 0.10.1 for the correction"}, "notes": ["Charges from +2 to −2 were calculated, in a supercell of 60 atoms whose images lie 11.5 Å apart. There, at one mean-value k-point, away from Γ, VASP relaxed 19 defect structures with PBEsol, and then, with r²SCAN+rVV10, the best at each charge that the defect held. A relaxation stops, often at its first step in the second functional, once it is predicted to gain under 4 meV more in the first or 8 meV in the second, and that gain is counted. One that runs out of steps may have up to 50 meV left. The size correction (after Kumagai and Oba) uses a static permittivity of 11.5 to 16.3 by axis. Of three sites it is on the one that is lowest at a charge of 0, by 0.51 and 0.56 eV in PBEsol. Its other charges were started only there, and on another site its levels may differ.", "An electron that might trap itself beside it wasn't sought. Only the nearest neighbours are listed, so longer bonds may be left out.", "The remaining notes are on the crystal's structure and ground state.", "A crystal with this formula and space group has been made, but this one began from another, predicted structure, and needn't have the same arrangement of atoms.", "Without spin–orbit coupling, a narrow gap in r²SCAN+rVV10 of a compound of Sb, Te, Hg or Tl can be too wide as well as too narrow."], "caution": "Some of these results are doubtful; see the notes after them.", "structure": {"cell": {"a": 12.557, "b": 3.818, "c": 12.446}, "sites": [["Sb", "4c", 0.0339, 0.25, 0.2383], ["Sb", "4c", 0.2453, 0.25, 0.442], ["Se", "4c", 0.1109, 0.25, 0.961], ["Se", "4c", 0.2403, 0.25, 0.2336], ["Se", "4c", 0.485, 0.25, 0.8837]], "relaxed_in": "r²SCAN+rVV10", "starting_structure": "a calculated one from the Alexandria database"}, "values": {"host_band_gap_eV": 0.89, "stable_charges": [0], "transition_levels": []}, "ground_state": {"method": "r²SCAN+rVV10", "program": "our DFT code", "energy_above_hull_meV_per_atom": 67, "magnetic_order": "none"}, "notes_on_the_results": {"notes": ["The perfect crystal gains by a distortion that a defect or a carrier set off in another calculation, so it is probably unstable at 0 K, and these numbers are for the undistorted form.", "VASP then ran HSE06 on one of the defect's structures and on the perfect cell, with the atoms held. Those are the states that were stable in r²SCAN or might become so, and the hybrid hasn't tested any other charge. The valence-band top is the perfect cell's highest level, moved by r²SCAN's step from its k-point to the true top, and the gap of 0.9 eV is HSE06's by our DFT code. These values leave out spin–orbit coupling, which narrows the ground state's gap by 0.07 eV.", "The defect is neutral at every Fermi level, with no level found in the gap. No positive state was found to be stable in the gap. No negative state was found to be stable in the gap.", "Counting from the valence-band top, the study from r²SCAN+rVV10's energies, in the same gap, has no level in the gap.", "At a charge of 0, it has 2 Sb at 1.98 Å, where Se had 2 Sb at 2.59 Å, and lies 1.0 Å off the site.", "At a charge of −2 at least one starting structure didn't settle, or rearranged the whole cell, and is left out.", "The remaining notes are on the crystal's structure and ground state.", "The crystal lies 67 meV per atom above another structure of this formula, a measured one (COD 1537807) in space group Pnma too but with its atoms arranged differently."], "on_the_method": {"known_error": "This sort of defect wasn't checked systematically, but donors' levels deeper than 0.1 eV were 0.3 eV from measured ones on average, and anion vacancies' 0.5 eV."}}, "run_times": {"this_property": ["Our DFT code, r²SCAN single point (20 atoms, 20 k-points): 20 s on 4 vCPUs (AMD EPYC).", "Our DFT code, r²SCAN single point (20 atoms, 90 k-points): 13 s on 16 vCPUs (AMD EPYC).", "Our DFT code, r²SCAN single point with band energies (20 atoms, 40 k-points, bands at 74 k-points): 32 s on 16 vCPUs (AMD EPYC).", "Our DFT code, r²SCAN single point with band energies, 2 runs (20 atoms, bands at 4 k-points): 17 s (32 k-points) and 30 s (40 k-points) on 4 vCPUs (AMD EPYC).", "Our DFT code, HSE06 single point with band energies (20 atoms, 32 k-points, bands at 1 k-point): 3.0 min on 32 vCPUs (AMD EPYC).", "Our DFT code, r²SCAN DFPT Γ-point phonons, permittivity and Born charges with their ground state (20 atoms, 90 k-points, further k-points of its own for the field's response): 4.6 min on 16 vCPUs (Intel Xeon).", "pydefect, finite-size charge corrections, 17 runs: 2 to 4 s each on 4 vCPUs, summing to 38 s.", "Its runs, timed or not, include those on the perfect crystal, and the semilocal search for the defect's structures."]}}